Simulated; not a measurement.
{"formula": "Eu3(BO3)2", "space_group": "C2/c", "property": "effective masses", "method": {"name": "r²SCAN without spin–orbit coupling or phonons, as the bare bands' conductivity masses, averaged over each edge's carriers at 300 K", "program": "The DFT code and BoltzTraP2 26.3.1", "known_error": "We have no test on magnets or on bands as narrow as its holes', whose masses depend strongly on the functional, and whose real carriers often hop as small polarons."}, "notes": ["A carrier's mass is the harmonic mean over directions.", "The distance to the next band is the least at one k-point, among the states within 0.1 eV of the edge.", "A density-of-states mass is that of one band with both spins which would hold as many carriers.", "Spin–orbit coupling on its heavy atoms can change the masses markedly.", "The moments are held in their order, which a real crystal may have lost at 300 K. Another order, even of nearly the same energy, can halve or double a heavy mass.", "Values are capped at 50 mₑ. A heavier mass is only rough, and the interpolation's noise can make it far too light.", "r²SCAN puts europium's filled 4f states too high, so the holes here may be theirs where a real crystal's aren't.", "The remaining notes are on the crystal's structure and ground state.", "r²SCAN can make the volume of a compound of divalent Eu 5% too small.", "r²SCAN puts europium's filled 4f states too high, so the real gap may be much wider than r²SCAN's.", "r²SCAN can choose the wrong magnetic order, or give one to a crystal that really has none."], "caution": "Some of these results are doubtful; see the notes after them.", "structure": {"cell": {"a": 9.663, "b": 9.057, "c": 6.851, "beta": 99.03}, "sites": [["Eu", "4e", 0, 0.1155, 0.25], ["Eu", "8f", 0.187, 0.4381, 0.0669], ["B", "8f", 0.1375, 0.2432, 0.6261], ["O", "8f", 0.0461, 0.3267, 0.4952], ["O", "8f", 0.1374, 0.0905, 0.6127], ["O", "8f", 0.2353, 0.3124, 0.7663]], "relaxed_in": "r²SCAN", "starting_structure": "a measured one from the Crystallography Open Database"}, "values": {"electron_mass_mₑ": 0.72, "electron_masses_by_direction_mₑ": {"at 16° from [10−1]": 0.61, "along b": 0.78, "at 4° from [101]": 0.81}, "electron_density_of_states_mass_mₑ": 0.45, "effective_density_of_conduction_states_at_300_K_per_cm3": 7.5e+18, "conduction_bottom_at": "Γ", "distance_to_the_next_conduction_band_of_its_spin_eV": 0.54, "distance_to_the_conduction_bottom_of_the_other_spin_eV": 0.15, "hole_mass_mₑ": "over 50", "hole_masses_by_direction_mₑ": {"at 7° from the normal to the ab plane": "over 50", "at 7° from a": "over 50", "along b": "over 50"}, "hole_density_of_states_mass_mₑ": 21, "effective_density_of_valence_states_at_300_K_per_cm3": 2.4e+21, "valence_top_at": "Γ", "distance_to_the_next_valence_band_of_its_spin_eV": 0.0, "distance_to_the_valence_top_of_the_other_spin_eV": "over 3"}, "ground_state": {"method": "r²SCAN", "program": "dft", "energy_above_hull_meV_per_atom": 2, "magnetic_order": "ferromagnetic"}, "notes_on_the_results": {"notes": ["Holes, whose edge lies at Γ: 56 mₑ at 7° from the normal to the ab plane, 210 at 7° from a and 240 along b, with a harmonic mean of 110. Their density-of-states mass, that of one band with both spins which would hold as many carriers as all their valleys do, is 21.2 mₑ. At the edge's own wavevector, the next band of its spin lies 0.05 eV lower. Among the states within 0.1 eV of the edge, that vertical distance falls to zero. The other spin's edge lies about 4.46 eV lower.", "The gap of these bands, 0.58 eV, is well under HSE06's, 2.36, so their edges may be other states than the real ones, or have other shapes.", "The interpolation failed our checks on a uniform k-mesh of 192 points, so these masses are from one of 540, with any finer points near the band edges.", "The remaining notes are on the crystal's structure and ground state.", "The crystal's relaxation began in space group R-3c with 22 atoms in the primitive cell, and didn't keep that symmetry.", "One compound that might be among its lowest competing phases, Eu₁₂O₃(BO₃)₈ (structure by analogy, space group P-62m, with 47 atoms in its primitive cell), went uncalculated, so the energy above the hull may be too low.", "Going by its formulas, the lowest mixture of competing phases holds more trivalent Eu than the crystal does. r²SCAN binds that ion too weakly, and so puts the crystal too low against that mixture."]}, "run_times": {"this_property": ["r²SCAN single point with band energies, 10 runs (22 atoms, 147 k-points, spin-polarised): from 26 s (bands at 57 k-points) to 90 s (bands at 320 k-points) on 16 vCPUs (AMD EPYC), summing to 11 min.", "BoltzTraP2, band interpolation and Boltzmann transport, 2 runs (22 atoms, 44 bands): 15 s (218 irreducible k-points) and 30 s (714 irreducible k-points) on 4 vCPUs (AMD EPYC).", "Together these used 2.9 vCPU-hours."]}}